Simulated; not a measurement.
{"material": "Sb₂Te₂Se on HfS₂", "family": "stacked monolayers of unlike semiconductors", "design": {"first": "HfS2", "second": "Sb2Te2Se"}, "what": "The band offsets of one monolayer on another. The barrier for an electron is the second sheet's conduction edge less the first's, and for a hole the first's valence edge less the second's. Where a sheet's two faces are of different elements, the one named last faces the other sheet. A polar sheet's free structure may be given either way up. No sheet's stability was tested. Structures are Cartesian, in Å.", "method": "Each free sheet is relaxed in r²SCAN+rVV10 within its structure type, after a rough relaxation in PBEsol. Its band edges against the vacuum are HSE06's, with r²SCAN's shift by spin–orbit coupling. A slightly strained common cell, relaxed in r²SCAN+rVV10, adds the dipole that joining makes. It stands for a twisted or incommensurate stack, on which the spacing and binding depend. The sheets' mixing of states and screening of each other are left out, as are excitons, and an alloy is one ordered cell. All is in VASP, without spin polarisation.", "check_against_measurements": {"summary": "No barrier for electrons was scored against a measurement in this family. Five between dichalcogenides of Mo, W or Pt were missed by 0.07 eV on average (Baranowski 2017, Li 2021, Catanzaro 2023, Zhao 2024, Zhang 2025). The one that was found for another sheet, from MoS₂ into BN, is converted from two measurements for holes that disagree (Xing 2020, Huberich 2026), and the calculation is 1.3 eV under their mean. The barrier for holes failed its check, mostly through doubtful measurements that it missed by up to 2.8 eV, as from WSe₂ into SnS₂ (Zribi 2019). It was 0.4 to 0.5 eV too small into BN from three dichalcogenides (Ulstrup 2019, Sushko 2020, Magorrian 2022), and 0.4 too large from MoSe₂ into PbI₂ (Xiao 2020). From WS₂ into GaS it is 0.97 eV, against 0.58 for stoichiometric GaS and 0.92 for a sulphur-poor film (Lu 2021). The least change below is a guess from those misses. No binding energy was checked.", "properties": {"barrier for electrons": {"bar": "unchecked", "least_change_taken_as_resolved": "0.6 eV"}}, "failed": {"barrier for holes": "an error in a change of 1.12 eV, against a bar of 0.35 and 1.07 for predicting no change, mostly through three doubtful measurements among nine"}}, "caution": "Some of these results are doubtful; see the notes after them.", "first": {"name": "HfS2", "formula": "HfS2", "structure_type": "octahedra, like CdI₂", "edges_against_the_facing_vacuum_eV": {"r2SCAN": {"valence": -6.692, "conduction": -5.065}, "HSE06": {"valence": -6.999, "conduction": -4.911}, "HSE06_with_spin_orbit_shift": {"valence": -6.925, "conduction": -4.918}}, "edges_in_this_cell's_zone": ["Γ", "M"], "gap_eV": 2.007, "least_direct_gap_eV": 2.883, "vacuum_rise_from_far_to_facing_side_eV": 0.0, "before_relaxing": {"symbols": ["S", "Hf", "S"], "cell": [[3.6465, 0.0, 0.0], [-1.82325, 3.157962, 0.0], [0.0, 0.0, 16.877623]], "positions": [[-0.0, 2.105308, 7.0], [0.0, 0.0, 8.438812], [1.82325, 1.052654, 9.877623]]}, "relaxed": {"symbols": ["S", "Hf", "S"], "cell": [[3.628752, 0.0, 0.0], [-1.814376, 3.142591, 0.0], [0.0, 0.0, 16.875097]], "positions": [[-0.0, 2.095061, 7.0], [-0.0, 0.0, 8.437548], [1.814376, 1.04753, 9.875097]]}}, "second": {"name": "Sb2Te2Se", "formula": "Sb2Te2Se", "structure_type": "five planes, like Bi₂Te₃", "edges_against_the_facing_vacuum_eV": {"r2SCAN": {"valence": -5.104, "conduction": -4.239}, "HSE06": {"valence": -5.261, "conduction": -4.224}, "HSE06_with_spin_orbit_shift": {"valence": -5.204, "conduction": -4.442}}, "edges_in_this_cell's_zone": ["0.13 Å⁻¹ from Γ", "Γ"], "gap_eV": 0.762, "least_direct_gap_eV": 0.949, "vacuum_rise_from_far_to_facing_side_eV": 0.0, "before_relaxing": {"symbols": ["Te", "Sb", "Se", "Sb", "Te"], "cell": [[4.245, 0.0, 0.0], [-2.1225, 3.676278, 0.0], [0.0, 0.0, 18.845763]], "positions": [[0.0, 0.0, 7.0], [0.0, 2.450852, 8.415], [2.1225, 1.225426, 9.422881], [0.0, 0.0, 10.430763], [0.0, 2.450852, 11.845763]]}, "relaxed": {"symbols": ["Te", "Sb", "Se", "Sb", "Te"], "cell": [[4.186684, 0.0, 0.0], [-2.093342, 3.625775, 0.0], [0.0, 0.0, 21.052656]], "positions": [[0.0, 0.0, 7.0], [0.0, 2.417183, 8.733736], [2.093342, 1.208592, 10.526328], [-0.0, 0.0, 12.31892], [0.0, 2.417183, 14.052656]]}}, "alignment": "type II, with electrons in HfS₂ and holes in Sb₂Te₂Se, 0.46 eV apart", "barriers_from_first_into_second_eV": {"electron": 0.3, "hole": -1.546}, "stack": {"principal_strains": [[-0.0004, -0.0004], [0.0004, 0.0004]], "spacing_A": 3.485, "rigid_binding_meV_per_A2": 14.36, "rise_of_second_sheet_by_the_dipole_eV": -0.175, "before_relaxing": {"symbols": ["S", "Hf", "S", "S", "Hf", "S", "S", "Hf", "S", "S", "Hf", "S", "Te", "Sb", "Se", "Sb", "Te", "Te", "Sb", "Se", "Sb", "Te", "Te", "Sb", "Se", "Sb", "Te"], "cell": [[7.254527, 0.0, 0.0], [-3.627263, 6.282605, 0.0], [0.0, 0.0, 27.419753]], "positions": [[0.0, 2.094202, 7.0], [0.0, 0.0, 8.437548], [1.813632, 1.0471, 9.875097], [-1.813632, 5.235504, 7.0], [-1.813632, 3.141302, 8.437548], [0.0, 4.188403, 9.875097], [3.627264, 2.094202, 7.0], [3.627264, 0.0, 8.437548], [5.440896, 1.0471, 9.875097], [1.813632, 5.235504, 7.0], [1.813632, 3.141302, 8.437548], [3.627264, 4.188403, 9.875097], [3.937264, 2.264202, 20.419753], [2.728176, 0.17, 18.686017], [1.519088, 2.264201, 16.893425], [3.937264, 2.264202, 15.100833], [2.728176, 0.17, 13.367097], [0.31, 4.358403, 20.419753], [-0.899088, 2.264202, 18.686017], [-2.108176, 4.358403, 16.893425], [0.31, 4.358403, 15.100833], [-0.899088, 2.264202, 13.367097], [0.31, 0.17, 20.419753], [2.728176, 4.358403, 18.686017], [5.146351, 0.17, 16.893425], [0.31, 0.17, 15.100833], [2.728176, 4.358403, 13.367097]]}, "relaxed": {"symbols": ["S", "Hf", "S", "S", "Hf", "S", "S", "Hf", "S", "S", "Hf", "S", "Te", "Sb", "Se", "Sb", "Te", "Te", "Sb", "Se", "Sb", "Te", "Te", "Sb", "Se", "Sb", "Te"], "cell": [[7.254527, 0.0, 0.0], [-3.627263, 6.282605, 0.0], [0.0, 0.0, 27.41554]], "positions": [[-0.000484, 2.094626, 7.0], [-4.1e-05, 1e-05, 8.439394], [1.81122, 1.049261, 9.876897], [-1.812656, 5.235624, 7.000806], [5.441292, 3.141335, 8.438014], [0.00078, 4.188563, 9.882909], [3.627385, 2.09363, 7.001018], [3.627315, -0.000217, 8.437469], [5.439978, 1.045053, 9.879283], [1.813263, 5.235384, 7.000514], [1.813488, 3.141274, 8.438248], [3.629914, 4.187915, 9.872244], [3.937191, 2.26406, 20.415244], [2.728083, 0.170174, 18.683488], [1.519638, 2.263274, 16.890333], [3.937583, 2.263613, 15.098695], [2.730436, 0.16701, 13.362817], [0.310086, 4.358482, 20.41554], [-0.89902, 2.264149, 18.683337], [-2.109073, 4.358179, 16.890812], [0.309826, 4.35844, 15.096976], [-0.896938, 2.266265, 13.361369], [0.310012, 0.169889, 20.415237], [2.728485, 4.358541, 18.683114], [5.146158, 0.171467, 16.890811], [0.309574, 0.17058, 15.098163], [2.723672, 4.359464, 13.364874]]}}, "notes_on_the_results": {"warnings": ["One barrier is too near zero for this method to settle the type of alignment."]}, "run_times": ["r²SCAN+rVV10 relaxation of a free sheet in VASP, on 9×9 k-points (3 atoms): 265 s on 16 vCPUs (Intel Xeon).", "r²SCAN and HSE06 bands of a free sheet in VASP, on 18×18 k-points (3 atoms): 206 s on 16 vCPUs (Intel Xeon).", "r²SCAN bands of a free sheet with spin–orbit coupling in VASP, on 36×36 k-points (3 atoms): 525 s on 16 vCPUs (AMD EPYC).", "r²SCAN+rVV10 relaxation of a free sheet in VASP, on 8×8 k-points (5 atoms): 935 s on 16 vCPUs (AMD EPYC).", "r²SCAN and HSE06 bands of a free sheet in VASP, on 12×12 k-points (5 atoms): 254 s on 16 vCPUs (AMD EPYC).", "r²SCAN bands of a free sheet with spin–orbit coupling in VASP, on 24×24 k-points (5 atoms): 372 s on 16 vCPUs (AMD EPYC).", "r²SCAN+rVV10 search for the stack's spacing in VASP, on 3×3 k-points (27 atoms): 307 s on 16 vCPUs (Intel Xeon).", "r²SCAN+rVV10 relaxation of the stack in VASP, on 3×3 k-points (27 atoms): 824 s on 16 vCPUs (AMD EPYC).", "r²SCAN+rVV10 energy and dipole of the stack in VASP, on 3×3 k-points (27 atoms): 523 s on 16 vCPUs (AMD EPYC).", "r²SCAN+rVV10 energy and dipole of the stack's lower sheet in VASP, on 3×3 k-points (12 atoms): 287 s on 16 vCPUs (AMD EPYC).", "r²SCAN+rVV10 energy and dipole of the stack's upper sheet in VASP, on 3×3 k-points (15 atoms): 274 s on 16 vCPUs (Intel Xeon)."]}